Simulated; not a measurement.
{"formula": "ScPd2Cu3", "space_group": "C2/c", "property": "relaxed structure and formation energy", "method": {"name": "r²SCAN", "program": "dft", "known_error": "On alloys and other crystals with few anions or none in our tests, it missed measured formation enthalpies by 0.05 eV per atom and volumes by 1.5% on average. Its competing phases and elements may have used any of our builds. Put on one zero, their energies agreed within 0.13 meV per atom in nine of ten, but about one magnetic run in fifty ended in another state."}, "notes": ["A learned potential took the relaxation's first steps, and DFT finished it. No distortion of lower symmetry was looked for, except any that an order of spins or orbitals brings, so the crystal may be unstable against one.", "The hull is built from a list of measured and predicted phases of these elements, in the same method. Most of those were relaxed by a learned potential and then loosely by DFT, which in a few left the potential's cell as it was.", "In our tests the cohesive energies of 22 transition metals missed by 0.4 eV per atom on average, and a compound carries its elements' errors in proportion.", "The states at the Fermi level are averaged over about 0.1 eV.", "A label such as Cu1 counts that element's sites, in the structure's order.", "The formation energy is relative to hcp Sc (ferromagnetic in r²SCAN, unlike the real metal; the moments lower that metal by about 40 meV per Sc atom), fcc Pd (ferromagnetic in r²SCAN, unlike the real metal; the moments lower that metal by about 10 meV per Pd atom) and fcc Cu.", "Our list of phases has no other structure of this formula, so none was compared."], "values": {"formation_energy_eV_per_atom": -0.385, "energy_above_hull_meV_per_atom": 101, "cohesive_energy_eV_per_atom": 4.37, "band_gap_eV": 0.0, "states_at_fermi_level_per_eV_per_atom": 0.38, "unenhanced_sommerfeld_coefficient_mJ_per_K2_per_mol_of_atoms": 0.89, "density_g_per_cm3": 8.83, "volume_Å3_per_atom": 14.05, "magnetic_order": "none", "dimensions_of_bonding": 3, "is_polar": false, "nearest_neighbours_Å": {"Cu–Cu": 2.4, "Pd–Cu": 2.63, "Sc–Pd": 2.66}, "neighbours": {"Sc": "6 Pd (2 at 2.66, 2 at 2.70 and 2 at 2.85 Å) and 8 Cu at 2.70 to 3.21 Å", "Pd": "7 Cu at 2.63 to 2.81 Å, 3 Sc (1 at 2.66, 1 at 2.70 and 1 at 2.85 Å) and 3 Pd (1 at 2.81, 1 at 2.93 and 1 at 3.18 Å)", "Cu1": "4 Cu (2 at 2.40 and 2 at 2.49 Å), 4 Pd (2 at 2.68 and 2 at 2.69 Å) and 2 Sc at 2.70 Å", "Cu2": "4 Cu at 2.40 to 2.57 Å, 5 Pd at 2.63 to 2.81 Å and 3 Sc (1 at 2.78, 1 at 3.01 and 1 at 3.21 Å)"}, "lowest_mixture_of_other_formulas": [{"formula": "Sc2Pd5Cu", "space_group": "Pbam", "share_of_atoms": 0.444, "formation_energy_eV_per_atom": -0.832, "structure_is_by_analogy": true}, {"formula": "ScPdCu4", "space_group": "F-43m", "share_of_atoms": 0.333, "formation_energy_eV_per_atom": -0.35, "structure_is_from": "OQMD"}, {"formula": "Cu", "share_of_atoms": 0.222}], "energy_above_that_mixture_meV_per_atom": 101}, "structure": {"cell": {"a": 5.329, "b": 8.1, "c": 7.909, "beta": 98.96}, "sites": [["Sc", "4e", 0, 0.1334, 0.25], ["Pd", "8f", 0.1543, 0.1407, 0.6121], ["Cu", "4e", 0, 0.5812, 0.25], ["Cu", "8f", 0.1572, 0.3832, 0.0494]], "relaxed_in": "r²SCAN", "before_relaxation": {"source": "a calculated one from the Alexandria database", "space_group": "C2/c", "cell": {"a": 5.375, "b": 8.236, "c": 7.966, "beta": 98.49}, "sites": [["Sc", "4e", 0, 0.1328, 0.25], ["Pd", "8f", 0.1557, 0.1403, 0.6118], ["Cu", "4e", 0, 0.5821, 0.25], ["Cu", "8f", 0.1574, 0.3826, 0.0501]]}}, "notes_on_the_results": {"notes": ["No lower state came from starting with parallel or opposed spins."]}, "run_times": {"relaxation_and_ground_state": ["The learned potential PET-MAD, first guess at the structure, which DFT may not use (12 atoms): 14 s on 4 vCPUs (AMD EPYC).", "r²SCAN single point, 5 runs (12 atoms): from 18 s (196 k-points, light settings) to 26 s (63 k-points, spin-polarised) on 4 vCPUs (Intel Xeon), summing to 1.9 min.", "r²SCAN single point, 9 runs: from 6 s (12 atoms, 196 k-points, spin-polarised, light settings) to 55 s (24 atoms, 128 k-points, spin-polarised, light settings) on 16 vCPUs, summing to 3.9 min.", "r²SCAN relaxation (12 atoms, 240 k-points, 5 steps): 12 s on 16 vCPUs (Intel Xeon).", "r²SCAN single point with band energies (12 atoms, 288 k-points, bands at 375 k-points): 40 s on 16 vCPUs (Intel Xeon).", "Together these used 85 vCPU-minutes."]}}